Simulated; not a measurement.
{"formula": "PdF2", "space_group": "P2_1/c", "property": "relaxed structure and formation energy", "method": {"name": "r²SCAN+rVV10", "program": "dft", "known_error": "On layered crystals in our tests, it missed measured formation enthalpies by 0.08 eV per atom and volumes by 1.9% on average; but in 131 F-rich crystals, r²SCAN+rVV10, mostly without a U, made every volume smaller than the measured one, by 6% on average. Its competing phases and elements may have used any of our builds. Put on one zero, their energies agreed within 0.13 meV per atom in nine of ten, but about one magnetic run in fifty ended in another state."}, "notes": ["DFT took every step of the relaxation. No distortion of lower symmetry was looked for, except any that an order of spins or orbitals brings, so the crystal may be unstable against one.", "The hull is built from a list of measured and predicted phases of these elements, in the same method. Most of those were relaxed by a learned potential and then loosely by DFT, which in a few left the potential's cell as it was.", "In our tests the cohesive energies of 22 transition metals missed by 0.4 eV per atom on average, and a compound carries its elements' errors in proportion.", "The formation energy is relative to fcc Pd (ferromagnetic in r²SCAN+rVV10, unlike the real metal; the moments lower that metal by about 10 meV per Pd atom) and F₂ molecules."], "caution": "Some of these results are doubtful; see the notes after them.", "structure": {"cell": {"a": 4.105, "b": 4.184, "c": 5.414, "beta": 115.95}, "sites": [["Pd", "2a", 0, 0, 0], ["F", "4e", 0.2444, 0.1664, 0.7803]], "relaxed_in": "r²SCAN+rVV10", "before_relaxation": {"source": "a calculated one from the Alexandria database", "space_group": "P2_1/c", "cell": {"a": 4.138, "b": 4.75, "c": 5.5, "beta": 122.42}, "sites": [["Pd", "2a", 0, 0, 0], ["F", "4e", 0.2249, 0.1856, 0.792]]}}, "values": {"formation_energy_eV_per_atom": -1.352, "energy_above_hull_meV_per_atom": 77, "cohesive_energy_eV_per_atom": 3.42, "band_gap_eV": 0.82, "gap_is_direct": false, "least_direct_gap_eV": 0.99, "density_g_per_cm3": 5.74, "volume_Å3_per_atom": 13.94, "magnetic_order": "none", "dimensions_of_bonding": 2, "is_polar": false, "nearest_neighbours_Å": {"Pd–F": 1.98}, "neighbours": {"Pd": "4 F (2 at 1.98 and 2 at 1.99 Å) [PdF₄ square]", "F": "2 Pd at 1.98 and 1.99 Å (119° apart)"}, "shortest_distances_of_other_pairs_Å": {"Pd–Pd": 3.42}, "lowest_mixture_of_other_formulas": [{"formula": "PdF3", "space_group": "R-3", "share_of_atoms": 0.889, "formation_energy_eV_per_atom": -1.502, "structure_is_from": "our own calculations"}, {"formula": "Pd", "share_of_atoms": 0.111}], "energy_above_that_mixture_meV_per_atom": -16}, "measured": ["Measured on PdF2 (phase not stated): cohesive energy 3.46 eV per atom (heats of formation).", "Measured on PdF2 (phase not stated): density 5.8 g/cm³ (293 K).", "Measured on PdF2 (tetragonal, P42/mnm): density 5.76 g/cm³ (298 K).", "Measured on PdF2 (phase not stated): formation enthalpy -112 kcal/mol (298 K).", "Measured on PdF2 (P42/mnm): formation enthalpy -495 kJ/mol (at 298 K, by solution calorimetry).", "Measured on PdF2 (P42/mnm): volume 13.87 Å³/atom (diffraction).", "Measured on PdF2 (P42/mnm): volume 13.64 Å³/atom (diffraction)."], "notes_on_the_results": {"notes": ["Through its 4 F, Pd shares corners with 4 Pd (Pd–F–Pd 119°).", "The strongest bonds, judged by their lengths, form layers, and the shortest contact between those is F–F at 2.76 Å.", "Started from a learned potential's guess instead, DFT relaxes the crystal into another form, which isn't clearly lower.", "The crystal lies 77 meV per atom above another structure of this formula, a measured one (COD 1008246) in space group Pa-3. That structure has a formation energy of −1.429 eV per atom and 12.5 Å³ per atom, and is listed with 12 atoms in its primitive cell. On its own mesh of k-points, that structure's gap is 1.6 eV in r²SCAN+rVV10 (a full calculation may find another magnetic order, and a gap that differs by about 1 eV).", "Another structure of this formula, a measured one (COD 2310524) in space group P4_2/mnm, lies 59 meV per atom below the crystal.", "This formula's usual form at room temperature is the measured one in space group P4_2/mnm, though that isn't the lowest in this calculation.", "No moments survive from a start with parallel spins.", "The band gap is indirect, from Γ to a point near k = (0.32, 0, −0.21). The least direct gap lies at Γ. Here k is in the reciprocal axes of the conventional cell.", "In our tests on compounds of Rh, Ir, Pd, Pt or Au with oxygen or a halogen, so narrow a gap in r²SCAN+rVV10 was typically 45 to 65% narrower than HSE06's, which may itself be too wide."]}, "run_times": {"relaxation_and_ground_state": ["The learned potential PET-MAD, first guess at the structure, which DFT may not use (6 atoms): 13 s on 4 vCPUs (AMD EPYC).", "r²SCAN+rVV10 single point, 5 runs (6 atoms): from 12 s (120 k-points, spin-polarised) to 14 s (480 k-points) on 4 vCPUs (AMD EPYC), summing to 65 s.", "r²SCAN+rVV10 relaxation, 3 runs (6 atoms): from 13 s (120 k-points, 7 steps) to 19 s (120 k-points, 12 steps) on 4 vCPUs (AMD EPYC), summing to 46 s.", "r²SCAN+rVV10 relaxation, 4 runs (6 atoms): from 6 s (216 k-points, 2 steps) to 8 s (216 k-points, 7 steps) on 16 vCPUs (AMD EPYC), summing to 28 s.", "r²SCAN+rVV10 single point with band energies (6 atoms, 240 k-points, bands at 421 k-points): 7 s on 16 vCPUs (AMD EPYC).", "r²SCAN+rVV10 single point with band energies (6 atoms, 240 k-points, bands at 15 k-points): 10 s on 4 vCPUs (AMD EPYC).", "Together these used 18 vCPU-minutes."]}}